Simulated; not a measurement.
{"formula": "SrSiO3", "space_group": "P2_12_12_1", "property": "electric field gradients and quadrupole couplings", "method": {"name": "r²SCAN", "program": "dft", "known_error": "In our tests on 74 crystals, 83 quadrupole couplings of various elements lay typically 10% from the measured ones, and within 25% four times in five, though small ones can be far off."}, "notes": ["The gradients are for atoms at rest. Vzz is the tensor's principal value of largest size. A coupling is the size of eQVzz/h, for the isotope's tabulated quadrupole moment Q (Stone, IAEA, INDC(NDS)-0833, 2021). A site's number counts its element's sites in the structure's order.", "The remaining notes are on the crystal's structure and ground state.", "The gap in r²SCAN is typically 20 to 30% too narrow, by our tests."], "caution": "Some of these results are doubtful; see the notes after them.", "structure": {"cell": {"a": 4.415, "b": 5.367, "c": 11.998}, "sites": [["Sr", "4a", 0.2197, 0.1797, 0.3613], ["Si", "4a", 0.1724, 0.8109, 0.5759], ["O", "4a", 0.1947, 0.2812, 0.9521], ["O", "4a", 0.2342, 0.1035, 0.5886], ["O", "4a", 0.2519, 0.6266, 0.6761]], "relaxed_in": "r²SCAN", "starting_structure": "a calculated one from the Open Quantum Materials Database"}, "values": {"sites": {"Sr": {"Vzz_1e21_V_per_m2": 6.16, "asymmetry": 0.28, "isotope": "87Sr", "quadrupole_coupling_size_MHz": 45.4, "highest_NQR_line_MHz": 7.52}, "Si": {"Vzz_1e21_V_per_m2": -4.62, "asymmetry": 0.82}, "O1": {"Vzz_1e21_V_per_m2": 6.33, "asymmetry": 0.36, "Vzz_axis": "at 35° to its shortest bond (to Si)", "isotope": "17O", "quadrupole_coupling_size_MHz": 3.92, "highest_NQR_line_MHz": 1.15}, "O2": {"Vzz_1e21_V_per_m2": 3.58, "asymmetry": 0.31, "Vzz_axis": "at 13° to its shortest bond (to Si)", "isotope": "17O", "quadrupole_coupling_size_MHz": 2.21, "highest_NQR_line_MHz": 0.652}, "O3": {"Vzz_1e21_V_per_m2": 4.15, "asymmetry": 0.21, "Vzz_axis": "towards a neighbouring Si", "isotope": "17O", "quadrupole_coupling_size_MHz": 2.57, "highest_NQR_line_MHz": 0.763}}}, "ground_state": {"method": "r²SCAN", "program": "dft", "energy_above_hull_meV_per_atom": 45, "magnetic_order": "none"}, "notes_on_the_results": {"notes": ["By Löwdin's projections, O1's p orbital along the axis of Vzz holds 1.60 electrons, and the two across it 1.78 each on average; O2's p orbital along the axis of Vzz holds 1.64 electrons, and the two across it 1.74 each on average; O3's p orbital along the axis of Vzz holds 1.64 electrons, and the two across it 1.74 each on average. These counts move charge from anions to cations, so they compare only between sites with like neighbours, and to about 0.03 electron. In our tests an imbalance of under 0.2 electron followed the gradient poorly.", "Where the asymmetry is near 1, Vzz's sign and axis say little.", "The remaining notes are on the crystal's structure and ground state.", "The crystal lies 45 meV per atom above another structure of this formula, a measured one (COD 2006166) in space group C2/c."]}, "run_times": {"this_property": ["r²SCAN single point with electric field gradients (20 atoms, 168 k-points): 29 s on 4 vCPUs (AMD EPYC).", "r²SCAN single point (20 atoms, 168 k-points): 47 s on 4 vCPUs (AMD EPYC).", "Together these used 5.1 vCPU-minutes."]}}